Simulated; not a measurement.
{"series": "Ions by the loss of Et from VEt3X, in the gas", "what_changes": "the ligand X", "about": "These values are gathered from the members' own records, and the series may have further members that aren't given here. A pair of members is compared in the methods that have both. The methods disagree on it if two put it in opposite orders, each by more than any stated margin, and it's otherwise too close to tell if one is within that margin. Signs are counted likewise. A percentage is null where the mean size is within the margin. Agreement between methods doesn't show that they're right.", "quantities": [{"quantity": "the threshold at 0 K of dissociative attachment, with the electron on what is lost, in eV", "methods_and_checks": ["A threshold is the least energy that an electron has to bring for the parts at rest, with no barrier or resonance calculated, and a negative one means that the step gives out energy. Single points in PySCF, in a triple-zeta basis with diffuse functions (quadruple zeta for CCSD(T)), on ωB97X-D3(BJ) structures, with a shared spin–orbit shift and, unless the value is vertical, zero-point energy. A member may never have been made. Each ion has the lowest form that any start reached. Other isomers weren't searched for, and may lie lower. Thresholds of attachment aren't checked against measurements."], "members": [{"member": "e⁻ + VHEt3 → VHEt2 + C2H5⁻ (X = H)", "note": "VHEt2 has 2 further V–C contacts at a bonding distance (2.40 Å) and 2 further V–H contacts at a bonding distance (2.00 Å).", "ωB97M-V": 1.97, "PBE0-D3(BJ)": 2.11, "r²SCAN-D4": 2.24, "B2GP-PLYP-D3(BJ)": 2.29, "CCSD(T)": 2.19}, {"member": "e⁻ + VEt4 → VEt3 + C2H5⁻ (X = Et)", "note": "VEt3 has 2 further V–H contacts at a bonding distance (2.01, 2.02 Å).", "ωB97M-V": 2.15, "PBE0-D3(BJ)": 2.31, "r²SCAN-D4": 2.41, "B2GP-PLYP-D3(BJ)": 2.51}, {"member": "e⁻ + VEt3(OH) → VEt2(OH) + C2H5⁻ (X = OH, hydroxo)", "note": "VEt2(OH) has 1 further V–C contact at a bonding distance (2.40 Å) and 1 further V–H contact at a bonding distance (1.99 Å).", "ωB97M-V": 2.16, "PBE0-D3(BJ)": 2.33, "r²SCAN-D4": 2.49, "B2GP-PLYP-D3(BJ)": 2.48}], "agreement": {"margin": 0.05, "all methods": {"on_each_member's_sign": {"agree": 3, "disagree": 0}, "on_each_pair's_order": {"agree": 2, "disagree": 0, "too_close_to_tell": 1}}, "PBE0-D3(BJ) against ωB97M-V": {"on_each_member's_sign": {"agree": 3, "disagree": 0}, "on_each_pair's_order": {"agree": 2, "disagree": 0, "too_close_to_tell": 1}, "mean_difference": 0.157, "mean_absolute_difference_as_percent_of_the_mean_size": 7.5, "mean_absolute_difference_in_changes_between_members_as_percent_of_their_mean_size": 15.8}, "r²SCAN-D4 against ωB97M-V": {"on_each_member's_sign": {"agree": 3, "disagree": 0}, "on_each_pair's_order": {"agree": 2, "disagree": 0, "too_close_to_tell": 1}, "mean_difference": 0.287, "mean_absolute_difference_as_percent_of_the_mean_size": 13.7, "mean_absolute_difference_in_changes_between_members_as_percent_of_their_mean_size": 36.8}, "B2GP-PLYP-D3(BJ) against ωB97M-V": {"on_each_member's_sign": {"agree": 3, "disagree": 0}, "on_each_pair's_order": {"agree": 2, "disagree": 0, "too_close_to_tell": 1}, "mean_difference": 0.333, "mean_absolute_difference_as_percent_of_the_mean_size": 15.9, "mean_absolute_difference_in_changes_between_members_as_percent_of_their_mean_size": 21.1}}}, {"quantity": "the threshold at 0 K of dissociative ionisation, in eV", "methods_and_checks": ["A threshold is the least energy that an electron has to bring for the parts at rest, with no barrier or resonance calculated, and a negative one means that the step gives out energy. Single points in PySCF, in a triple-zeta basis with diffuse functions (quadruple zeta for CCSD(T)), on ωB97X-D3(BJ) structures, with a shared spin–orbit shift and, unless the value is vertical, zero-point energy. A member may never have been made. Each ion has the lowest form that any start reached. Other isomers weren't searched for, and may lie lower. The check that follows covers only the members that are marked as within it. On 16 measured thresholds of dissociative ionisation (of halomethanes, three hydrides and three carbonyls), ωB97M-V is off by a mean of 0.25 eV (2.1%), which passes the limit of 3% that was set beforehand, as do its trends."], "members": [{"member": "e⁻ + VHEt3 → VHEt2⁺ (rearranged) + C2H5 + 2 e⁻ (X = H)", "note": "VHEt2⁺ has 1 stretched or broken C–H bond (2.85 Å) and 1 new H–H contact at a bonding distance (0.78 Å). So this value isn't comparable with an intact ion's. The methods disagree on the spin of VHEt2⁺: the doublet is lower in r²SCAN-D4, by up to 0.05 eV. The relaxed VHEt2⁺ is taken as the quartet in every method. ωB97M-V is 0.37 eV from CCSD(T) for this value, so the main value is unsure. Its own record has more doubts.", "ωB97M-V": 8.3, "PBE0-D3(BJ)": 8.35, "r²SCAN-D4": 8.53, "B2GP-PLYP-D3(BJ)": 8.49, "CCSD(T)": 8.68}, {"member": "e⁻ + VEt4 → VEt3⁺ (rearranged) + C2H5 + 2 e⁻ (X = Et)", "note": "VEt3⁺ has 1 new V–C contact at a bonding distance (2.33 Å) and 1 new V–H contact at a bonding distance (1.92 Å). So this value isn't comparable with an intact ion's. In the reference determinant of B2GP-PLYP-D3(BJ), VEt3⁺ is a mixture of spins (⟨S²⟩ is 0.96, against 0.75 for a pure doublet), which makes B2GP-PLYP-D3(BJ) less sure.", "ωB97M-V": 8.26, "PBE0-D3(BJ)": 8.14, "r²SCAN-D4": 8.02, "B2GP-PLYP-D3(BJ)": 8.28}, {"member": "e⁻ + VEt3(OH) → VEt2(OH)⁺ (rearranged) + C2H5 + 2 e⁻ (X = OH, hydroxo)", "note": "VEt2(OH)⁺ has 1 new V–C contact at a bonding distance (2.36 Å) and 1 new V–H contact at a bonding distance (1.97 Å). So this value isn't comparable with an intact ion's. In the reference determinant of B2GP-PLYP-D3(BJ), VEt2(OH)⁺ is a mixture of spins (⟨S²⟩ is 0.98, against 0.75 for a pure doublet), which makes B2GP-PLYP-D3(BJ) less sure.", "ωB97M-V": 8.5, "PBE0-D3(BJ)": 8.39, "r²SCAN-D4": 8.26, "B2GP-PLYP-D3(BJ)": 8.6}], "agreement": {"margin": 0.05, "all methods": {"on_each_member's_sign": {"agree": 3, "disagree": 0}, "on_each_pair's_order": {"agree": 1, "disagree": 1, "too_close_to_tell": 1}}, "PBE0-D3(BJ) against ωB97M-V": {"on_each_member's_sign": {"agree": 3, "disagree": 0}, "on_each_pair's_order": {"agree": 1, "disagree": 0, "too_close_to_tell": 2}, "mean_difference": -0.06, "mean_absolute_difference_as_percent_of_the_mean_size": 1.1, "mean_absolute_difference_in_changes_between_members_as_percent_of_their_mean_size": 70.8}, "r²SCAN-D4 against ωB97M-V": {"on_each_member's_sign": {"agree": 3, "disagree": 0}, "on_each_pair's_order": {"agree": 1, "disagree": 1, "too_close_to_tell": 1}, "mean_difference": -0.0833, "mean_absolute_difference_as_percent_of_the_mean_size": 2.8, "mean_absolute_difference_in_changes_between_members_as_percent_of_their_mean_size": 195.8}, "B2GP-PLYP-D3(BJ) against ωB97M-V": {"on_each_member's_sign": {"agree": 3, "disagree": 0}, "on_each_pair's_order": {"agree": 2, "disagree": 0, "too_close_to_tell": 1}, "mean_difference": 0.103, "mean_absolute_difference_as_percent_of_the_mean_size": 1.2, "mean_absolute_difference_in_changes_between_members_as_percent_of_their_mean_size": 70.8}}}, {"quantity": "the threshold at 0 K of dissociative attachment, with the electron on what remains, in eV", "methods_and_checks": ["A threshold is the least energy that an electron has to bring for the parts at rest, with no barrier or resonance calculated, and a negative one means that the step gives out energy. Single points in PySCF, in a triple-zeta basis with diffuse functions (quadruple zeta for CCSD(T)), on ωB97X-D3(BJ) structures, with a shared spin–orbit shift and, unless the value is vertical, zero-point energy. A member may never have been made. Each ion has the lowest form that any start reached. Other isomers weren't searched for, and may lie lower. Thresholds of attachment aren't checked against measurements."], "members": [{"member": "e⁻ + VHEt3 → VHEt2⁻ (rearranged) + C2H5 (X = H)", "note": "VHEt2⁻ has 2 stretched or broken V–H bonds (3.25 Å). So this value isn't comparable with an intact ion's. ωB97M-V is 0.37 eV from CCSD(T) for this value, so the main value is unsure. CCSD(T) is unsure, since its triples move it by 0.65 eV for this value.", "ωB97M-V": 0.78, "PBE0-D3(BJ)": 0.85, "r²SCAN-D4": 1.06, "B2GP-PLYP-D3(BJ)": 1.1, "CCSD(T)": 1.15}, {"member": "e⁻ + VEt4 → VEt3⁻ (rearranged) + C2H5 (X = Et)", "note": "VEt3⁻ has 2 stretched or broken V–H bonds (3.26, 3.27 Å). So this value isn't comparable with an intact ion's.", "ωB97M-V": 1.04, "PBE0-D3(BJ)": 1.11, "r²SCAN-D4": 1.29, "B2GP-PLYP-D3(BJ)": 1.39}, {"member": "e⁻ + VEt3(OH) → VEt2(OH)⁻ (rearranged) + C2H5 (X = OH, hydroxo)", "note": "VEt2(OH)⁻ has 1 stretched or broken V–H bond (3.28 Å). So this value isn't comparable with an intact ion's.", "ωB97M-V": 1.05, "PBE0-D3(BJ)": 1.12, "r²SCAN-D4": 1.35, "B2GP-PLYP-D3(BJ)": 1.34}], "agreement": {"margin": 0.05, "all methods": {"on_each_member's_sign": {"agree": 3, "disagree": 0}, "on_each_pair's_order": {"agree": 2, "disagree": 0, "too_close_to_tell": 1}}, "PBE0-D3(BJ) against ωB97M-V": {"on_each_member's_sign": {"agree": 3, "disagree": 0}, "on_each_pair's_order": {"agree": 2, "disagree": 0, "too_close_to_tell": 1}, "mean_difference": 0.07, "mean_absolute_difference_as_percent_of_the_mean_size": 7.3, "mean_absolute_difference_in_changes_between_members_as_percent_of_their_mean_size": 0.0}, "r²SCAN-D4 against ωB97M-V": {"on_each_member's_sign": {"agree": 3, "disagree": 0}, "on_each_pair's_order": {"agree": 2, "disagree": 0, "too_close_to_tell": 1}, "mean_difference": 0.277, "mean_absolute_difference_as_percent_of_the_mean_size": 28.9, "mean_absolute_difference_in_changes_between_members_as_percent_of_their_mean_size": 18.5}, "B2GP-PLYP-D3(BJ) against ωB97M-V": {"on_each_member's_sign": {"agree": 3, "disagree": 0}, "on_each_pair's_order": {"agree": 2, "disagree": 0, "too_close_to_tell": 1}, "mean_difference": 0.32, "mean_absolute_difference_as_percent_of_the_mean_size": 33.4, "mean_absolute_difference_in_changes_between_members_as_percent_of_their_mean_size": 22.2}}}]}